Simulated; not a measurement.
{"formula": "PbICl", "space_group": "Pnma", "property": "orbital make-up of the electronic states", "method": {"name": "r²SCAN+rVV10, with Löwdin's projections of the states", "program": "our DFT code", "known_error": "In our tests on 61 crystals, our DFT code and VASP agreed within 0.05 eV on a centre and 1 point on a share nine times in ten, but another choice of orbitals often changes a share by 10 to 60% of itself, and typically moves a centre by 0.1 eV, or by 0.3 for an early metal's d and 0.7 for a metal's p."}, "notes": ["Our DFT code projects the states on free atoms' orbitals, made orthogonal by Löwdin's method, and our own script averages over energy, so counts and shares are approximate.", "A shell's centre is the mean energy of the middle 80% of its filled states, over all its element's atoms, and its marks are the means around their 10% and 90% points. Its count includes its share of the bonds, so a formally empty shell has one too.", "Energies are from the valence-band top, and states are counted down to −17 eV. A shell may have gaps between its marks, so its centre is a mean and needn't be a level. Weight in a distant band can pull a mark far out, and the centre too.", "The shares of the highest filled and the lowest empty state are means over any states that are degenerate with them. Those within 0.3 eV can differ, since a flatter band nearby can outweigh that state.", "The rest of the states lies in shells that aren't named, such as most elements' outer s, or in no orbital, as between the atoms.", "These states are calculated without spin–orbit coupling, which would split I 5p and Pb 6p.", "The remaining notes are on the crystal's structure and ground state.", "Without spin–orbit coupling, the gap in r²SCAN+rVV10 of a halide of Tl or Pb is typically about 10% too narrow.", "With spin–orbit coupling a gap in r²SCAN+rVV10 is usually too narrow, so it needn't be nearer the real one than the gap without."], "caution": "The crystal's structure or ground state is in some doubt; see the notes after the results.", "values": {"filled_shells": {"Pb 6s": {"electrons_per_atom": 2.0, "centre_eV": -6.63, "lower_mark_eV": -7.8, "upper_mark_eV": -1.5}, "Pb 6p": {"electrons_per_atom": 1.4, "centre_eV": null, "lower_mark_eV": null, "upper_mark_eV": -0.9}, "I 5p": {"electrons_per_atom": 5.3, "centre_eV": -1.0, "lower_mark_eV": -3.1, "upper_mark_eV": -0.2}, "Cl 3p": {"electrons_per_atom": 5.5, "centre_eV": -2.33, "lower_mark_eV": -4.0, "upper_mark_eV": -0.8}}, "shares_within_0.3_eV_of_the_valence_band_top_percent": {"I 5p": 82, "Cl 3p": 11, "Pb 6s": 4, "Pb 6p": 2, "the rest": 1}, "shares_within_0.3_eV_of_the_conduction_band_bottom_percent": {"Pb 6p": 78, "I 5p": 6, "Cl 3p": 4, "the rest": 12}, "shares_of_the_highest_filled_state_percent": {"I 5p": 93, "Cl 3p": 4, "Pb 6s": 2, "the rest": 1}, "shares_of_the_lowest_empty_state_percent": {"Pb 6p": 81, "Cl 3p": 2, "I 5p": 2, "Pb 6s": 1, "the rest": 14}}, "structure": {"cell": {"a": 8.177, "b": 4.59, "c": 9.634}, "sites": [["Pb", "4c", 0.2069, 0.25, 0.1237], ["I", "4c", 0.4689, 0.25, 0.8304], ["Cl", "4c", 0.3598, 0.25, 0.4405]], "relaxed_in": "r²SCAN+rVV10", "starting_structure": "a calculated one from the Materials Project"}, "ground_state": {"method": "r²SCAN+rVV10", "program": "our DFT code", "energy_above_hull_meV_per_atom": 0, "magnetic_order": "none"}, "notes_on_the_results": {"notes": ["Part of Pb 6p lies far down, among the s bands, which pull its lower mark down to −13.0 eV, and can pull its centre too, which comes out at −3.70 eV, so neither is given as a value.", "The remaining notes are on the crystal's structure and ground state.", "Learned potentials relaxed some other structures of this formula and put them higher, and DFT didn't calculate them, so one may still be lower."]}, "run_times": {"this_property": ["Our DFT code, r²SCAN+rVV10 single point with density of states (12 atoms, 54 k-points, 504-point k-mesh for the density of states): 25 s on 16 vCPUs (AMD EPYC)."]}}